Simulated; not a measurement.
{"formula": "CoSc6I10", "space_group": "P-1", "property": "relaxed structure and formation energy", "method": {"name": "r²SCAN+rVV10", "program": "our DFT code"}, "notes": ["A learned potential took the relaxation's first steps, and DFT finished it. No distortion of lower symmetry was looked for, except any that an order of spins or orbitals brings, so the crystal may be unstable against one.", "The values with spin–orbit coupling rest on a further run, with no atom moved and the spins started along c. All the others leave it out. In our tests on six compounds, our DFT code and VASP differed by 0.01 eV per atom on average in the coupling's effect on the formation energy.", "The hull is built from a list of measured and predicted phases of these elements, in the same method. Most of those were relaxed by a learned potential and then loosely by DFT, which in a few left the potential's cell as it was.", "In our tests the cohesive energies of 22 transition metals missed by 0.4 eV per atom on average, and a compound carries its elements' errors in proportion.", "A label such as Sc1 counts that element's sites, in the structure's order.", "Our list of phases has no other structure of this formula, so none was compared.", "Without a U, the gap in r²SCAN+rVV10 of a compound with moments on an open d shell can be several times too narrow.", "r²SCAN+rVV10 can choose the wrong magnetic order, or give one to a crystal that really has none."], "caution": "Some of these results are doubtful; see the notes after them.", "values": {"formation_energy_eV_per_atom": -1.233, "energy_above_hull_meV_per_atom": 10, "cohesive_energy_eV_per_atom": 3.87, "band_gap_eV": 0.43, "gap_is_direct": false, "least_direct_gap_eV": 0.47, "density_g_per_cm3": 4.87, "volume_Å3_per_atom": 32.04, "magnetic_order": "ferromagnetic", "kind_of_order_is_decided_in_this_method": false, "net_moment_μB_per_formula_unit": 1.0, "formation_energy_with_spin_orbit_eV_per_atom": -1.217, "band_gap_with_spin_orbit_eV": 0.42, "dimensions_of_bonding": 3, "is_polar": false, "nearest_neighbours_Å": {"Co–Sc": 2.34, "Sc–I": 2.85}, "neighbours": {"Co": "6 Sc (2 at 2.34, 2 at 2.49 and 2 at 2.51 Å) [octahedron]", "Sc1, Sc2 and Sc3": "1 Co at 2.34 to 2.51 Å, 5 I at 2.85 to 3.41 Å and 4 Sc at 3.36 to 3.61 Å", "I1": "3 Sc (2 at 2.93 and 1 at 3.41 Å, the nearest two 71° apart)", "I2 and I3": "3 Sc at 2.92 to 3.23 Å", "I4": "2 Sc at 2.85 and 2.88 Å (72° apart)", "I5": "4 Sc (1 at 3.01, 1 at 3.03 and 2 at 3.06 Å)"}, "lowest_mixture_of_other_formulas": [{"formula": "CoSc7I12", "space_group": "R-3", "share_of_atoms": 0.98, "formation_energy_eV_per_atom": -1.262, "structure_is_from": "the Materials Project"}, {"formula": "ScCo", "space_group": "Pm-3m", "share_of_atoms": 0.02, "formation_energy_eV_per_atom": -0.293, "structure_is_from": "the Materials Project"}], "energy_above_that_mixture_meV_per_atom": 10}, "structure": {"cell": {"a": 7.21, "b": 9.133, "c": 9.177, "alpha": 107.34, "beta": 97.06, "gamma": 104.74}, "sites": [["Co", "1a", 0, 0, 0], ["Sc", "2i", 0.0283, 0.7392, 0.9243], ["Sc", "2i", 0.1088, 0.0382, 0.7627], ["Sc", "2i", 0.3451, 0.1214, 0.1611], ["I", "2i", 0.0872, 0.3659, 0.8193], ["I", "2i", 0.2089, 0.7373, 0.6514], ["I", "2i", 0.2664, 0.091, 0.4623], ["I", "2i", 0.3523, 0.4496, 0.2726], ["I", "2i", 0.4518, 0.8133, 0.0932]], "relaxed_in": "r²SCAN+rVV10", "before_relaxation": {"source": "a guess, made by putting other elements into another crystal's structure, and relaxing or resizing it with learned potentials", "space_group": "P-1", "cell": {"a": 7.31, "b": 9.343, "c": 9.381, "alpha": 107.2, "beta": 96.79, "gamma": 104.22}, "sites": [["Co", "1a", 0, 0, 0], ["Sc", "2i", 0.0328, 0.7362, 0.9245], ["Sc", "2i", 0.1043, 0.037, 0.7787], ["Sc", "2i", 0.3393, 0.1213, 0.1621], ["I", "2i", 0.0861, 0.3594, 0.8213], ["I", "2i", 0.2161, 0.7453, 0.6604], ["I", "2i", 0.2573, 0.0859, 0.4501], ["I", "2i", 0.3421, 0.4433, 0.2673], ["I", "2i", 0.4567, 0.818, 0.0922]]}}, "notes_on_the_results": {"notes": ["Another state ties with parallel spins, which are shown by convention.", "Through its 5 I, Sc1 shares edges with 2 Sc, and corners with 6 Sc (Sc–I–Sc 71 to 172°). Through its 5 I, Sc2 shares edges with 2 Sc, and corners with 7 Sc (Sc–I–Sc 71 to 172°). Through its 5 I, Sc3 shares edges with 3 Sc, and corners with 5 Sc (Sc–I–Sc 71 to 171°). That count leaves out Co.", "The strongest bonds, judged by their lengths, form a three-dimensional network, which would be layers without the Sc–I bonds of 3.41 Å or more.", "The formation energy is relative to ferromagnetic fcc Co (lower in r²SCAN+rVV10 than its usual form), hcp Sc (ferromagnetic in r²SCAN+rVV10, unlike the real metal; the moments lower that metal by about 40 meV per Sc atom) and solid I₂.", "The magnetic order is undecided, since the lowest states are too close to rank with confidence. The spins lie 7.2 Å or more apart and hardly couple, so they would be paramagnetic at all but the lowest temperatures.", "The gap depends on the order: in r²SCAN+rVV10 and on the same k-points, another state, with opposed spins and no net moment, has a gap that is 0.08 eV wider.", "The band gap is indirect, from the zone-boundary point k = (0.5, −0.5, 0) to a point near k = (0.14, 0.34, 0.01). Both edges of the gap belong to the minority spin. The least direct gap within one spin lies at a point near k = (−0.25, 0.01, 0.02). Here k is in the reciprocal axes of the conventional cell.", "Spin–orbit coupling changes the gap by at most a third, and on average narrows the direct gaps by under a third of the least one, so the bands are taken not to be inverted by it."], "on_the_method": {"known_error": "On compounds with a large volume per atom in our tests, it missed measured formation enthalpies by 0.06 eV per atom and volumes by 1.7% on average. Its competing phases and elements may have used any of our builds. Put on one zero, their energies agreed within 0.13 meV per atom in nine of ten, but about one magnetic run in fifty ended in another state."}}, "run_times": {"relaxation_and_ground_state": ["The learned potential PET-OMat, first guess at the structure, which DFT may not use (17 atoms): 12 s on 4 vCPUs (AMD EPYC).", "Our DFT code, r²SCAN+rVV10 single point, 22 runs: from 5 s (17 atoms, 36 k-points, light settings) to 67 s (34 atoms, 40 k-points, spin-polarised) on 16 vCPUs, summing to 11 min.", "Our DFT code, r²SCAN+rVV10 relaxation (17 atoms, 36 k-points, spin-polarised, 8 steps): 84 s on 16 vCPUs (Intel Xeon).", "Our DFT code, r²SCAN+rVV10 single point with band energies, 3 runs (17 atoms, spin-polarised): from 35 s (36 k-points, bands at 20 k-points) to 3.0 min (80 k-points, bands at 104 k-points) on 16 vCPUs (Intel Xeon), summing to 6.0 min.", "Our DFT code, r²SCAN+rVV10+SOC single point with band energies, 2 runs (17 atoms, 36 k-points): 2.4 min (with a search for the band edges over many further k-points) and 2.5 min (bands at 20 k-points) on 16 vCPUs (Intel Xeon).", "Together these used 6.2 vCPU-hours."]}}